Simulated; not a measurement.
{"formula": "C16H14CdN2O6", "space_group": "C2/c", "property": "Bader charges", "method": {"name": "r²SCAN+rVV10, with Bader's analysis of the density", "program": "our DFT code", "known_error": "In our tests on over 100 crystals, our DFT code's and VASP's mean charges of an element differed by 0.01 e in the median, and by about 0.3 e at most, in perchlorates, where our DFT code's match a calculation with all the electrons."}, "notes": ["Sites are numbered by element in the order of the structure's list, and are given only where an element's atoms differ by 0.05 e or more.", "A Bader charge is not an oxidation state: in a salt it's usually smaller, and in an alloy it also counts how the atoms share the space.", "Our own script averages the atoms' charges, and gives any maximum of the density on a bond between two like atoms of a non-metal or metalloid to those atoms.", "The remaining notes are on the crystal's structure and ground state.", "The gap in r²SCAN+rVV10 is typically 20 to 30% too narrow, by our tests."], "values": {"mean_charges_e": {"N": -1.34, "H": 0.25, "Cd": 1.37, "C": 0.34, "O": -1.26}, "charges_of_unlike_sites_e": {"H1": 0.07, "H2": 0.09, "H3": 0.1, "H4": 0.63, "H5": 0.1, "H6": 0.12, "H7": 0.64, "C1": -0.01, "C2": 0.55, "C3": 0.0, "C4": 0.57, "C5": -0.04, "C6": -0.01, "C7": 1.7, "C8": -0.06}, "mean_basin_volumes_Å3": {"N": 13.1, "H": 4.6, "Cd": 15.2, "C": 9.8, "O": 16.6}}, "structure": {"cell": {"a": 11.183, "b": 13.078, "c": 11.037, "beta": 114.1}, "sites": [["N", "8f", 0.0561, 0.2102, 0.3862], ["H", "8f", 0.0601, 0.4403, 0.8718], ["H", "8f", 0.1265, 0.1358, 0.5656], ["H", "8f", 0.1519, 0.4628, 0.5841], ["H", "8f", 0.1423, 0.0387, 0.085], ["H", "8f", 0.1614, 0.2096, 0.0643], ["H", "8f", 0.1919, 0.2942, 0.7007], ["H", "8f", 0.2002, 0.0246, 0.7231], ["Cd", "4e", 0, 0.0645, 0.25], ["C", "8f", 0.0327, 0.4884, 0.3171], ["C", "8f", 0.031, 0.3003, 0.3214], ["C", "8f", 0.064, 0.3948, 0.3896], ["C", "8f", 0.1105, 0.2099, 0.5178], ["C", "8f", 0.1243, 0.3919, 0.5288], ["C", "8f", 0.1462, 0.2993, 0.5936], ["C", "8f", 0.187, 0.1238, 0.9036], ["C", "8f", 0.2106, 0.2111, 0.9977], ["O", "8f", 0.1165, 0.0508, 0.9168], ["O", "8f", 0.1665, 0.0427, 0.1811], ["O", "8f", 0.2363, 0.1259, 0.8203]], "relaxed_in": "r²SCAN+rVV10", "starting_structure": "a measured one from the Crystallography Open Database"}, "ground_state": {"method": "r²SCAN+rVV10", "program": "our DFT code", "energy_above_hull_meV_per_atom": 163, "magnetic_order": "none"}, "notes_on_the_results": {"notes": ["The remaining notes are on the crystal's structure and ground state.", "Its volume ends 6% smaller than in the measured structure from which it began. The calculation leaves out thermal and zero-point expansion."]}, "run_times": {"this_property": ["Our DFT code, r²SCAN+rVV10 single point with Bader charges (78 atoms, 63 k-points): 58 s on 16 vCPUs (AMD EPYC)."]}}